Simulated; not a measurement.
{"formula": "Mg6CoTe2", "space_group": "P-62m", "property": "relaxed structure and formation energy", "method": {"name": "r²SCAN", "program": "dft", "known_error": "On compounds other than oxides and halides in our tests, it missed measured formation enthalpies by 0.06 eV per atom and volumes by 1.6% on average. Its competing phases and elements may have used any of our builds. Put on one zero, their energies agreed within 0.13 meV per atom in nine of ten, but about one magnetic run in fifty ended in another state."}, "notes": ["A learned potential took the relaxation's first steps, and DFT finished it. No distortion of lower symmetry was looked for, except any that an order of spins or orbitals brings, so the crystal may be unstable against one.", "The hull is built from a list of measured and predicted phases of these elements, in the same method. Most of those were relaxed by a learned potential and then loosely by DFT, which in a few left the potential's cell as it was.", "In our tests the cohesive energies of 22 transition metals missed by 0.4 eV per atom on average, and a compound carries its elements' errors in proportion.", "A label such as Mg1 counts that element's sites, in the structure's order.", "Our list of phases has no other structure of this formula, so none was compared.", "r²SCAN can choose the wrong magnetic order, or give one to a crystal that really has none.", "r²SCAN puts the magnetic metals Cr, Fe and Co too low in energy beside many of their compounds, so this crystal's energy above the hull may be too high."], "caution": "Some of these results are doubtful; see the notes after them.", "structure": {"cell": {"a": 7.558, "c": 4.05}, "sites": [["Mg", "3f", 0.3457, 0, 0], ["Mg", "3g", 0.7755, 0, 0.5], ["Co", "1a", 0, 0, 0], ["Te", "2d", "1/3", "2/3", 0.5]], "relaxed_in": "r²SCAN", "before_relaxation": {"source": "a calculated one from the Alexandria database", "space_group": "P-62m", "cell": {"a": 7.611, "c": 4.044}, "sites": [["Mg", "3f", 0.3476, 0, 0], ["Mg", "3g", 0.7747, 0, 0.5], ["Co", "1a", 0, 0, 0], ["Te", "2d", "1/3", "2/3", 0.5]]}}, "values": {"formation_energy_eV_per_atom": -0.307, "energy_above_hull_meV_per_atom": 164, "cohesive_energy_eV_per_atom": 2.48, "band_gap_eV": 0.12, "gap_is_direct": false, "least_direct_gap_eV": 0.47, "density_g_per_cm3": 3.81, "volume_Å3_per_atom": 22.26, "magnetic_order": "antiferromagnetic", "kind_of_order_is_decided_in_this_method": true, "net_moment_μB_per_formula_unit": 0.0, "dimensions_of_bonding": 3, "is_polar": false, "nearest_neighbours_Å": {"Mg–Co": 2.61, "Mg–Te": 3.02}, "neighbours": {"Mg1": "1 Co at 2.61 Å, 4 Mg at 3.06 Å and 4 Te at 3.20 Å", "Mg2": "2 Co at 2.64 Å (100° apart), 6 Mg (2 at 2.94 and 4 at 3.06 Å) and 2 Te at 3.02 Å", "Co": "9 Mg (3 at 2.61 and 6 at 2.64 Å) [tricapped trigonal prism]", "Te": "9 Mg (3 at 3.02 and 6 at 3.20 Å)"}, "lowest_mixture_of_other_formulas": [{"formula": "MgTe", "space_group": "P6_3mc", "share_of_atoms": 0.444, "formation_energy_eV_per_atom": -1.061, "structure_is_from": "the Materials Project"}, {"formula": "Mg", "share_of_atoms": 0.444}, {"formula": "Co", "share_of_atoms": 0.111}], "energy_above_that_mixture_meV_per_atom": 164}, "notes_on_the_results": {"notes": ["Through its 4 Te, Mg1 shares edges with 8 Mg, and corners with 16 Mg (Mg–Te–Mg 59 to 139°). Through its 2 Te, Mg2 shares edges with 2 Mg, and corners with 12 Mg (Mg–Te–Mg 59 to 139°). That count leaves out Co.", "The formation energy is relative to hcp Mg, ferromagnetic fcc Co (lower in r²SCAN than its usual form) and trigonal Te.", "Its gap is called direct or indirect in the zone of the magnetic cell, which is twice as large as the crystal's primitive cell and folds its bands. The calculation leaves out spin–orbit coupling, which may narrow or close its gap. In our tests on 257 tellurides, it took 0.2 eV off the gap in the median, and up to 0.6.", "Its bands and formation energy have no values with spin–orbit coupling, since the further runs for that didn't find the crystal's gap again, even without the coupling. Those runs have no gap, with the coupling or without it.", "Calculated moments can open a gap as narrow as this crystal's in one that is really a metal, as r²SCAN's do in TaSe₂, though a real gap may also be wider."]}, "run_times": {"relaxation_and_ground_state": ["The learned potential PET-OMat, first guess at the structure, which DFT may not use (9 atoms): 9 s on 4 vCPUs (AMD EPYC).", "r²SCAN single point, 9 runs (9 atoms): from 10 s (250 k-points, light settings) to 21 s (588 k-points) on 4 vCPUs, summing to 2.2 min.", "r²SCAN single point, 4 runs (18 atoms, spin-polarised): from 13 s (5×5×5 k-mesh, light settings) to 28 s (162 k-points, light settings) on 16 vCPUs (AMD EPYC), summing to 88 s.", "r²SCAN relaxation, 2 runs (9 atoms, 5 steps): 20 s (225 k-points) and 21 s (250 k-points) on 4 vCPUs (AMD EPYC).", "r²SCAN relaxation (18 atoms, 4×4×4 k-mesh, spin-polarised, 5 steps): 22 s on 16 vCPUs (AMD EPYC).", "r²SCAN single point with band energies, 5 runs (18 atoms, spin-polarised): from 14 s (48 k-points, bands at 10 k-points) to 53 s (294 k-points, bands at 51 k-points) on 16 vCPUs (AMD EPYC), summing to 2.9 min.", "r²SCAN+SOC single point with band energies (18 atoms, 48 k-points, bands at 10 k-points): 24 s on 16 vCPUs (AMD EPYC).", "Together these used 94 vCPU-minutes."]}}